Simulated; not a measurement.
{"formula": "FeCoP2", "space_group": "P2_1/m", "property": "optical response and colour of a metal", "method": {"name": "r²SCAN", "program": "dft", "known_error": "In our tests on 21 metals, its reflectance near 633 nm missed the measured one by 4 percentage points in the median, but by 19 to 28 in copper, TiN and AuAl₂, and in an earlier test by 38 in VN."}, "notes": ["The spectrum is that of independent particles, without local fields or spin–orbit coupling. The free electrons' damping isn't calculated, but taken as 0.1 eV. The transitions between bands are smeared by 0.1 eV, and their lifetimes, which would smooth peaks and dips, are left out.", "A reflectance is a flat surface's at normal incidence, and the colour is that of its mirror reflection in daylight. They and ε are means over polarisations. The film is free-standing and has that mean ε, and the sunlight is AM1.5G. The sphere is far smaller than the wavelength, and a value for a range is a mean over photon energy.", "The lowest plasmon is taken as the first energy at which ε₁ rises through zero with an ε₂ under 2, or under 5 if that zero is sharp. The strongest peak of energy loss can lie far higher. Over 8 eV ε₁ often grazes zero, so the plasmon can be many eV wide, and another zero could have counted. Its energy hasn't been tested against measurement.", "The remaining notes are on the crystal's structure and ground state.", "r²SCAN puts the magnetic metals Cr, Fe and Co too low in energy beside many of their compounds, so one that has been made can seem unstable, most of all where that element is among its competing phases."], "structure": {"cell": {"a": 4.986, "b": 3.214, "c": 5.582, "beta": 90.13}, "sites": [["Fe", "2e", -0.0018, 0.25, 0.2981], ["Co", "2e", 0.4978, 0.25, 0.2037], ["P", "2e", 0.183, 0.25, 0.924], ["P", "2e", 0.6971, 0.25, 0.5794]], "relaxed_in": "r²SCAN", "starting_structure": "a calculated one from the Open Quantum Materials Database"}, "values": {"unscreened_plasma_energy_of_free_electrons_eV": 3.15, "least_unscreened_plasma_energy_over_polarisations_eV": 2.45, "polarisation_of_plasmon_and_onset": "in the direction in which the crystal conducts best", "lowest_plasmon_eV": 22.59, "interband_onset_eV": null, "reflectance_percent": {"450 nm": 41, "550 nm": 47, "633 nm": 49, "650 nm": 49}, "permittivity_at_633_nm": {"ε1": 11, "ε2": 20}, "interband_ε2": {"0.5 eV": 8.7, "0.75 eV": 11, "1 eV": 16, "1.25 eV": 19, "1.5 eV": 16, "2 eV": 19, "3 eV": 11, "5 eV": 14}, "colour_CIELAB": {"L*": 74, "a*": -1, "b*": 6, "C*": 6}, "sunlight_absorbed_by_an_opaque_piece_percent": 53, "daylight_through_a_10_nm_film_percent": 24, "width_of_hyperbolic_range_eV": 0.0, "absorption_of_a_small_sphere_in_water_um2_per_um3": {"400 to 700 nm": 12, "700 to 1350 nm": 3.7}, "mean_interband_ε2_from_800_to_2500_nm": 15}, "ground_state": {"method": "r²SCAN", "program": "dft", "energy_above_hull_meV_per_atom": 5, "magnetic_order": "none"}, "notes_on_the_results": {"notes": ["The free electrons' plasma energy is 3.15 eV (4.0 along b, 2.8 nearly perpendicular to the ab plane and 2.4 at 6° from a). The plasmon is given for light polarised in the direction in which the crystal conducts best. That polarisation's ε₁ first rises through zero at 0.74 eV, but with an ε₂ of 14 that is too damped to count as a plasmon. The lowest zero that is sharp, or has little loss, is the plasmon at 22.59 eV.", "Up to 8 eV, the mean ε₂ of the transitions between bands has local peaks of 19 at 1.2 eV, 20 at 1.9 eV and 16 at 5.7 eV. For light polarised in the direction in which the crystal conducts best, the ε₂ of the transitions between bands is already over 1 at 0.3 eV, the lowest energy that is looked at, so no onset is given. A clear window, in which it stays under 1 just above the plasmon, is looked for only where the plasmon lies under 5 eV.", "At 633 nm, depending on the polarisation, the reflectance runs from 47 to 51%, a contrast of 4 points.", "The absorption of a small sphere of it in water has no strong, clear peak between 0.5 and 5 eV, but rises to 26 μm² per μm³ by 5 eV. The sphere's plasmon needs ε₁ near −3.5 and a small ε₂.", "From 5.76 eV to 6.28 eV, ε₁ is negative for one polarisation and positive for another, and that is the widest of several such stretches. But to count as hyperbolic it has to be larger in size than ε₂ in both, and no such range is 0.05 eV wide. Within that stretch it comes nearest at 5.98 eV, where ε is −1.9 + 15i along b and 2.0 + 16i at 38° from a."]}, "run_times": {"this_property": ["r²SCAN single point with independent-particle optics (8 atoms, 640 k-points, 160-point k-mesh for the optics, 94 bands, k·p interpolation between the k-points): 73 s on 4 vCPUs (AMD EPYC)."]}}